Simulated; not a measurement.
{"formula": "MoPd6Sn", "space_group": "P4/mmm", "property": "Bader charges", "method": {"name": "r²SCAN, with Bader's analysis of the density", "program": "our DFT code", "known_error": "In our tests on over 100 crystals, our DFT code's and VASP's mean charges of an element differed by 0.01 e in the median, and by about 0.3 e at most, in perchlorates, where our DFT code's match a calculation with all the electrons."}, "notes": ["A Bader charge is not an oxidation state: in a salt it's usually smaller, and in an alloy it also counts how the atoms share the space.", "Our own script averages the atoms' charges, and gives any maximum of the density on a bond between two like atoms of a non-metal or metalloid to those atoms.", "Electrons between the atoms, as in an electride, count as an atom's unless the density has a maximum there.", "The values leave out spin–orbit coupling.", "The remaining notes are on the crystal's structure and ground state.", "r²SCAN can give a metal moments that are too large, or that the real one lacks, and can choose the wrong order."], "structure": {"cell": {"a": 3.952, "c": 7.948}, "sites": [["Mo", "1a", 0, 0, 0], ["Pd", "1c", 0.5, 0.5, 0], ["Pd", "1d", 0.5, 0.5, 0.5], ["Pd", "4i", 0, 0.5, 0.2406], ["Sn", "1b", 0, 0, 0.5]], "relaxed_in": "r²SCAN", "starting_structure": "a calculated one from the Alexandria database"}, "values": {"mean_charges_e": {"Mo": 1.03, "Pd": -0.3, "Sn": 0.79}, "mean_basin_volumes_Å3": {"Mo": 13.8, "Pd": 15.8, "Sn": 15.8}}, "ground_state": {"method": "r²SCAN", "program": "our DFT code", "energy_above_hull_meV_per_atom": 66, "magnetic_order": "ferromagnetic"}, "run_times": {"this_property": ["Our DFT code, r²SCAN single point with Bader charges (8 atoms, 784 k-points, spin-polarised): 2.6 min on 4 vCPUs (Intel Xeon)."]}}